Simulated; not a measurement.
{"formula": "Cs4TlCe3Se8", "space_group": "R-3m", "property": "Bader charges", "method": {"name": "r²SCAN+rVV10, with Bader's analysis of the density", "program": "our DFT code", "known_error": "In our tests on over 100 crystals, our DFT code's and VASP's mean charges of an element differed by 0.01 e in the median, and by about 0.3 e at most, in perchlorates, where our DFT code's match a calculation with all the electrons."}, "notes": ["Sites are numbered by element in the order of the structure's list, and are given only where an element's atoms differ by 0.05 e or more.", "A Bader charge is not an oxidation state: in a salt it's usually smaller, and in an alloy it also counts how the atoms share the space.", "Our own script averages the atoms' charges, and gives any maximum of the density on a bond between two like atoms of a non-metal or metalloid to those atoms.", "Electrons between the atoms, as in an electride, count as an atom's unless the density has a maximum there.", "The values leave out spin–orbit coupling.", "The remaining notes are on the crystal's structure and ground state.", "r²SCAN leaves the 4f electron of trivalent Ce at the Fermi level, which can make an insulator a metal. A partly filled 4f shell has several states in r²SCAN, and a calculation can end in one that is up to 0.1 eV per atom above the lowest.", "r²SCAN+rVV10 can give a metal moments that are too large, or that the real one lacks, and can choose the wrong order."], "caution": "The crystal's structure or ground state is in some doubt; see the notes after the results.", "structure": {"cell": {"a": 8.739, "c": 24.903}, "sites": [["Cs", "3a", 0, 0, 0], ["Cs", "9e", 0.5, 0, 0], ["Tl", "3b", 0, 0, 0.5], ["Ce", "9d", 0.5, 0, 0.5], ["Se", "6c", 0, 0, 0.2302], ["Se", "18h", 0.1613, 0.8387, 0.1032]], "relaxed_in": "r²SCAN+rVV10", "starting_structure": "a calculated one from the Alexandria database"}, "values": {"mean_charges_e": {"Cs": 0.77, "Tl": 0.68, "Ce": 1.86, "Se": -1.17}, "charges_of_unlike_sites_e": {"Se1": -1.25, "Se2": -1.14}, "mean_basin_volumes_Å3": {"Cs": 38.4, "Tl": 26.1, "Ce": 21.1, "Se": 38.2}}, "ground_state": {"method": "r²SCAN+rVV10", "program": "our DFT code", "energy_above_hull_meV_per_atom": 39, "magnetic_order": "ferromagnetic", "kind_of_order_is_decided_in_this_method": false}, "notes_on_the_results": {"notes": ["The remaining notes are on the crystal's structure and ground state.", "The magnetic order is undecided, since the lowest states are too close to rank with confidence.", "The ground state's Fermi level lies about 0.2 eV below a gap of about 0.5 eV, with 2 holes between them for every 16 atoms."]}, "run_times": {"this_property": ["Our DFT code, r²SCAN+rVV10 single point with Bader charges (16 atoms, 8×8×8 k-mesh, spin-polarised): 4.0 min on 16 vCPUs (Intel Xeon)."]}}